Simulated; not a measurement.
{"formula": "BaZnV2O7", "space_group": "P2_1/c", "property": "relaxed structure and formation energy", "method": {"name": "r²SCAN", "program": "dft", "known_error": "On oxides and halides in our tests, it missed measured formation enthalpies by 0.07 eV per atom and volumes by 1% on average. Its competing phases and elements may have used any of our builds. Put on one zero, their energies agreed within 0.13 meV per atom in nine of ten, but about one magnetic run in fifty ended in another state."}, "notes": ["A learned potential took the relaxation's first steps, and DFT finished it. No distortion of lower symmetry was looked for, except any that an order of spins or orbitals brings, so the crystal may be unstable against one.", "The hull is built from a list of measured and predicted phases of these elements, in the same method. Most of those were relaxed by a learned potential and then loosely by DFT, which in a few left the potential's cell as it was.", "In our tests the cohesive energies of 22 transition metals missed by 0.4 eV per atom on average, and a compound carries its elements' errors in proportion.", "A label such as V1 counts that element's sites, in the structure's order.", "A crystal with this formula and space group has been made, but this one began from another, predicted structure, and needn't have the same arrangement of atoms.", "The formation energy is relative to bcc Ba, hcp Zn, bcc V and O₂ molecules.", "In our tests on thirteen oxides of pentavalent V, the gap in r²SCAN was from 13% narrower than the measured one to 30% wider, and more often wider."], "caution": "Some of these results are doubtful; see the notes after them.", "values": {"formation_energy_eV_per_atom": -2.647, "energy_above_hull_meV_per_atom": 0, "cohesive_energy_eV_per_atom": 5.62, "band_gap_eV": 3.52, "gap_is_direct": true, "least_direct_gap_eV": 3.52, "density_g_per_cm3": 4.43, "volume_Å3_per_atom": 14.21, "magnetic_order": "none", "dimensions_of_bonding": 3, "is_polar": false, "nearest_neighbours_Å": {"V–O": 1.65, "Zn–O": 1.96, "Ba–O": 2.72}, "neighbours": {"Ba": "12 O at 2.72 to 3.48 Å", "Zn": "5 O at 1.96 to 2.27 Å [distorted ZnO₅ square pyramid]", "V1 and V2": "4 O at 1.65 to 1.79 Å [VO₄ tetrahedron, angles 106 to 115°]", "O1": "1 V at 1.72 Å, 1 Zn at 1.97 Å (V–O–Zn 129°) and 2 Ba at 2.83 and 2.99 Å", "O2": "1 V at 1.70 Å, 1 Zn at 1.96 Å (V–O–Zn 132°) and 1 Ba at 2.72 Å", "O3": "1 V at 1.73 Å, 2 Zn at 2.00 and 2.27 Å and 1 Ba at 3.00 Å", "O4": "1 V at 1.66 Å and 3 Ba (1 at 2.79, 1 at 2.82 and 1 at 3.39 Å)", "O5": "1 V at 1.65 Å and 2 Ba at 2.73 and 3.27 Å", "O6": "2 V at 1.79 Å (113° apart)", "O7": "1 V at 1.69 Å, 1 Zn at 2.07 Å (V–O–Zn 133°) and 2 Ba at 2.84 and 3.39 Å"}, "shortest_distances_of_other_pairs_Å": {"V–V": 3.0, "Zn–Zn": 3.22, "Zn–V": 3.23, "Ba–V": 3.48, "Ba–Zn": 3.89}, "lowest_mixture_of_other_formulas": [{"formula": "Ba2V2O7", "space_group": "P-1", "share_of_atoms": 0.5, "formation_energy_eV_per_atom": -3.049, "structure_is_from": "the Materials Project"}, {"formula": "Zn2V2O7", "space_group": "C2/c", "share_of_atoms": 0.5, "formation_energy_eV_per_atom": -2.244, "structure_is_from": "the Materials Project"}], "energy_above_that_mixture_meV_per_atom": 0}, "structure": {"cell": {"a": 5.561, "b": 15.182, "c": 8.763, "beta": 122.33}, "sites": [["Ba", "4e", 0.0689, 0.2161, 0.353], ["Zn", "4e", 0.0729, 0.5494, 0.867], ["V", "4e", 0.4161, 0.0632, 0.2135], ["V", "4e", 0.4165, 0.6323, 0.6668], ["O", "4e", 0.2185, 0.142, 0.71], ["O", "4e", 0.2397, 0.0531, 0.3217], ["O", "4e", 0.2221, 0.5534, 0.131], ["O", "4e", 0.2695, 0.7155, 0.5233], ["O", "4e", 0.3496, 0.1617, 0.1204], ["O", "4e", 0.3121, 0.5267, 0.5582], ["O", "4e", 0.2975, 0.6369, 0.8079]], "relaxed_in": "r²SCAN", "before_relaxation": {"source": "a calculated one from the Alexandria database", "space_group": "P2_1/c", "cell": {"a": 5.819, "b": 15.235, "c": 9.286, "beta": 123.44}, "sites": [["Ba", "4e", 0.023, 0.2147, 0.3588], ["Zn", "4e", 0.1333, 0.5648, 0.8662], ["V", "4e", 0.3932, 0.0693, 0.2216], ["V", "4e", 0.4554, 0.6298, 0.6659], ["O", "4e", 0.1872, 0.1427, 0.7315], ["O", "4e", 0.1941, 0.0526, 0.3076], ["O", "4e", 0.2591, 0.5713, 0.1111], ["O", "4e", 0.2845, 0.7071, 0.5127], ["O", "4e", 0.3177, 0.1674, 0.1242], ["O", "4e", 0.3374, 0.5208, 0.577], ["O", "4e", 0.3645, 0.643, 0.8144]]}}, "notes_on_the_results": {"notes": ["The crystal's relaxation moved far from the starting structure.", "Through its 12 O, Ba shares faces with 4 Ba, edges with 2 Ba, 3 Zn and 5 V, and corners with 1 Zn and 2 V. Through its 5 O, Zn shares edges with 3 Ba and 1 Zn, and corners with 1 Ba and 5 V. Through its 4 O, V1 shares edges with 2 Ba, and corners with 1 Ba, 3 Zn and 1 V (V–O–V 113°). Through its 4 O, V2 shares edges with 3 Ba, and corners with 1 Ba, 2 Zn and 1 V (V–O–V 113°).", "Learned potentials relaxed some other structures of this formula and put them higher, and DFT didn't calculate them, so one may still be lower. The nearest is in space group Pnma, and is estimated to lie about 25 meV per atom higher.", "The relaxed crystal is itself among the listed phases, one from the Materials Project, and the Materials Project or the COD lists a sample in its space group.", "No moments survive from a start with parallel spins.", "The band gap is direct, at Γ. The conduction bands are as low at the zone-boundary point k = (0, 0.5, 0), to within 0.01 eV. Here k is in the reciprocal axes of the conventional cell."]}, "run_times": {"relaxation_and_ground_state": ["The learned potential PET-OMat, first guess at the structure, which DFT may not use (44 atoms): 13 s on 4 vCPUs (AMD EPYC).", "r²SCAN single point, 2 runs (44 atoms): 32 s (18 k-points, spin-polarised) and 35 s (72 k-points) on 16 vCPUs (Intel Xeon).", "r²SCAN relaxation (44 atoms, 18 k-points, 11 steps): 45 s on 16 vCPUs (Intel Xeon).", "r²SCAN single point with band energies, 2 runs (44 atoms, 18 k-points): 10 s (bands at 10 k-points) and 55 s (bands at 55 k-points) on 16 vCPUs.", "Together these used 48 vCPU-minutes."]}}